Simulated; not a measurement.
{"formula": "Tl2NiVF6", "space_group": "Fm-3m", "property": "electric field gradients and quadrupole couplings", "method": {"name": "r²SCAN+U (U = 2.4 eV on Ni and 1 eV on V)", "program": "dft", "known_error": "In our tests on 74 crystals, none a known magnet or with a U, 83 quadrupole couplings lay typically 10% from the measured ones, but small ones can be far off, and in four salts with nearly degenerate d orbitals Fe's Mössbauer splittings were mostly 1.6 to 3 times too large."}, "notes": ["The gradients are for atoms at rest. Vzz is the tensor's principal value of largest size.", "Spin–orbit coupling is left out, which can move the gradients at and beside Tl. In our tests it moved some heavy elements' by next to nothing, and Bi's in Bi₂Se₃ by over half.", "The gradients are those of the magnetic state, whose order, uneven filling of the orbitals or slight distortion can give a site a gradient or an asymmetry that the structure's symmetry forbids. Where it makes a site's atoms differ, the largest is given.", "The remaining notes are on the crystal's structure and ground state.", "In our tests on five chlorides and bromides, the gap in r²SCAN with a U was up to 1.5 eV too narrow. We have tested no fluoride, whose gap may be several eV too narrow.", "With spin–orbit coupling a gap in r²SCAN+U is usually too narrow, so it needn't be nearer the real one than the gap without.", "r²SCAN+U can choose the wrong magnetic order, or give one to a crystal that really has none."], "caution": "The crystal's structure or ground state is in some doubt; see the notes after the results.", "values": {"sites": {"Tl": {"Vzz_1e21_V_per_m2": 0.0}, "Ni": {"Vzz_1e21_V_per_m2": 0.0}, "V": {"Vzz_1e21_V_per_m2": 0.0}, "F": {"Vzz_1e21_V_per_m2": 8.7, "asymmetry": 0.0, "Vzz_axis": "along ⟨100⟩ (along its bonds to Ni and V)"}}}, "structure": {"cell": {"a": 8.282}, "sites": [["Tl", "8c", 0.25, 0.25, 0.25], ["Ni", "4a", 0, 0, 0], ["V", "4b", 0.5, 0.5, 0.5], ["F", "24e", 0.2452, 0, 0]], "relaxed_in": "r²SCAN+U (U = 2.4 eV on Ni and 1 eV on V)", "starting_structure": "a calculated one from the Alexandria database"}, "ground_state": {"method": "r²SCAN+U", "program": "dft", "energy_above_hull_meV_per_atom": 47, "magnetic_order": "ferromagnetic"}, "notes_on_the_results": {"notes": ["Among the atoms of F, Vzz lies along 3 different directions.", "By Löwdin's projections, F's p orbital along the axis of Vzz holds 1.84 electrons, and the two across it 1.92 each on average. These counts move charge from anions to cations, so they compare only between sites with like neighbours, and to about 0.03 electron. In our tests an imbalance of under 0.2 electron followed the gradient poorly.", "The remaining notes are on the crystal's structure and ground state.", "The lowest calculated mixture of competing phases rests on the fitted energy of Ni, with which that metal's compounds are usually off by 0.1 eV for each of its atoms, and seldom by over 0.3. Alloys and other metal-rich compounds of Ni are left out in r²SCAN+U, and one of them might lower the mixture."]}, "run_times": {"this_property": ["r²SCAN+U single point with electric field gradients (10 atoms, 8×8×8 k-mesh, spin-polarised): 25 s on 4 vCPUs (Intel Xeon).", "r²SCAN+U single point (10 atoms, 8×8×8 k-mesh, spin-polarised): 47 s on 4 vCPUs (Intel Xeon).", "Together these used 4.8 vCPU-minutes."]}}